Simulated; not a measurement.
{"formula": "MgTe", "space_group": "R-3m", "property": "lattice thermal conductivity", "of": {"temperature_K": 600}, "method": {"name": "the phonons' Boltzmann equation with three-phonon, four-phonon and isotope scattering, and wave-like tunnelling between branches, on forces from r²SCAN+rVV10", "program": "The DFT code, phono3py 4.13 and FourPhonon 1.3, with our own scripts for the force constants", "known_error": "In our tests near 300 K, some in PBEsol, crystals that were too anharmonic for this method or had imaginary modes came out at 0.3 to 4 times the measured value."}, "notes": ["Wavevectors q are in the reciprocal axes of the conventional cell.", "The values leave out spin–orbit coupling.", "The remaining notes are on the crystal's structure and ground state.", "The gap in r²SCAN+rVV10 is typically 20 to 30% too narrow, by our tests.", "With spin–orbit coupling a gap in r²SCAN+rVV10 is usually too narrow, so it needn't be nearer the real one than the gap without."], "caution": "Some of these results are doubtful; see the notes after them.", "values": {"conductivity_W_per_m_K": null}, "structure": {"cell": {"a": 4.633, "c": 21.359}, "sites": [["Mg", "6c", 0, 0, 0.1173], ["Te", "6c", 0, 0, 0.2526]], "relaxed_in": "r²SCAN+rVV10", "starting_structure": "a calculated one from the Alexandria database"}, "ground_state": {"method": "r²SCAN+rVV10", "program": "dft", "energy_above_hull_meV_per_atom": 71, "magnetic_order": "none"}, "notes_on_the_results": {"notes": ["The conductivity isn't settled, since in displacements as large as thermal motion's at 600 K the cubic forces are 30.3% of the harmonic ones, and we trust force constants of the lattice at rest only up to 30%. Its phonons' widths are on average 3.7% of their frequencies. The fitted force constants give no imaginary phonon.", "The solution itself came to 2.94 W/(m K), as a mean over directions. That and the figures below may be far off, and count as no values. In our tests, crystals that were too anharmonic mostly came out at 0.4 to 0.9 times their measured conductivities, but CuI at 4 times. The force constants were fitted to the forces in 108 randomly displaced supercells, with Born charges found by perturbation theory with r²SCAN.", "By direction, the solution came to 4.09 W/(m K) in the plane of a and b, and 0.64 along c. Across weak bonds the value is the least sure: in three layered crystals, other random supercells moved it by 11 to 24%, and the ratio of the best direction to the worst by up to 37%.", "The heat capacity is 1.23 MJ/(m³ K). In displacements as large as classical thermal motion's, the cubic forces are 30% of the harmonic ones. The strongest bonds set that figure, which says little of a loosely held atom. Over all the modes, most of which carry little heat, the phonons' widths are on average 3.7% of their frequencies. Four-phonon collisions make 21% of the scattering of those that carry the heat.", "Half of the heat is carried by phonons below 34 cm⁻¹, and nine tenths below 74, in a spectrum that reaches 301 and whose widest gap runs from 117 to 187. Half is carried by free paths of over 28 nm, in modes that hold 2.3% of the heat capacity. Half is carried by phonons that are faster than 1.7 km/s, and half by those that live longer than 13 ps. These medians follow whichever modes still carry the heat, so more scattering can raise them. Those figures are of the mean over directions. In the worst one, half of the heat is carried by modes that hold 0.57% of the heat capacity, and the carriers' velocities have a median component that way of 0.82 km/s, and their lifetimes a median of 22 ps. In the best, those are 1.4%, 1.5 km/s and 13 ps.", "By frequency, in steps of 10 cm⁻¹ from zero, the shares of the heat are 3, 19, 20, 16, 15, 10, 6, 4 and 3%, with 4% above 90. By branch, counted from the lowest at each wavevector, the first 6 carry 24, 25, 39, 6, 4 and 0%, and the other 6 together 2%.", "These are the 8 modes with the largest shares of the heat on this mesh of 3,249 wavevectors, each with its number of equivalent wavevectors, its frequency, speed and lifetime, and their joint share: branch 3 at q = (1/19, 0, 0), ×6, 17 cm⁻¹, 3.7 km/s, 140 ps, 7.2%; branch 3 at q = (1/19, 1/19, 1/3), ×12, 29 cm⁻¹, 3.4 km/s, 42 ps, 2.8%; branch 3 at q = (1/19, 0, 1/3), ×6, 17 cm⁻¹, 3.2 km/s, 70 ps, 2.6%; branch 3 at q = (1/19, 1/19, 0), ×6, 28 cm⁻¹, 3.5 km/s, 58 ps, 2.1%; branch 3 at q = (0, 1/19, 1/3), ×6, 19 cm⁻¹, 3.4 km/s, 44 ps, 1.9%; branch 2 at q = (1/19, 0, 0), ×6, 8 cm⁻¹, 1.8 km/s, 150 ps, 1.8%; branch 3 at q = (2/19, 0, 0), ×6, 32 cm⁻¹, 3.5 km/s, 39 ps, 1.4%; branch 3 at q = (2/19, 0, 1/3), ×6, 32 cm⁻¹, 3.4 km/s, 38 ps, 1.2%. The modes nearest Γ also stand for the longer waves that the mesh misses, so their shares, and those of the lowest frequencies, depend on the mesh. The four-phonon rates are sampled at random, so the lifetime and share of a mode that is scattered mostly that way can be far off.", "It would be 33% higher without four-phonon scattering, 1% higher with one isotope of each element, and 11% lower by relaxation times, which treat every collision as resisting the flow. Tunnelling between modes gives 2% of it, or 0.07 W/(m K), which is left out of the shares of the heat above. Our own correction for the longest sound waves, which phono3py's mesh samples poorly, gives 7% of the conductivity. In grains of 100 nm, whose walls scatter every phonon, it is 2.03 W/(m K), or 69% as much. That includes 0.07 W/(m K) of tunnelling, which was calculated again with the walls' scattering added to the modes' widths. Of the heat in those grains, tunnelling aside, half is carried below 42 cm⁻¹ and nine tenths below 82, and the lowest three branches carry 83%. With tunnelling, the conductivity within such a grain is 2.80 W/(m K) along a, 2.80 along b and 0.48 along c.", "By the fitted force constants, the lowest optical mode at Γ is 63 cm⁻¹, moving the atoms mostly perpendicular to c, with 89% of its kinetic energy on Te and 11% on Mg; and the lowest mode of the waves that double the cell, at q = (0, 0, 3/2), is 18 cm⁻¹, moving the atoms mostly perpendicular to c, with 84% of its kinetic energy on Te and 16% on Mg. Under 40 cm⁻¹ the fit can be off by tens of cm⁻¹, and can hide a weak instability. A mode can be low because its atoms are heavy, so these shares needn't show which atom is held most loosely.", "A separate calculation of its harmonic spectrum, by frozen waves, found no imaginary mode at its own wavevectors.", "The remaining notes are on the crystal's structure and ground state.", "The crystal's relaxation began in space group P-3m1 with 12 atoms in the primitive cell, and ended within 0.03 Å of the higher symmetry of space group R-3m.", "The crystal lies 71 meV per atom above another structure of this formula, a measured one (COD 1538744) in space group P6_3mc."]}, "run_times": {"this_property": ["Drawing of randomly displaced supercells: 1 s on 4 vCPUs (AMD EPYC).", "r²SCAN+rVV10 single point, 62 runs: from 6 s (28 atoms, 8 k-points) to 33 s (32 atoms, 18 k-points) on 16 vCPUs, summing to 14 min.", "r²SCAN+rVV10 single point, 50 runs: from 9 s (16 atoms, 2×2×2 k-mesh) to 34 s (28 atoms, 6 k-points) on 4 vCPUs (Intel Xeon), summing to 19 min.", "r²SCAN DFPT permittivity and Born charges with their ground state (4 atoms, 108 k-points, further k-points of its own for the field's response): 33 s on 4 vCPUs (Intel Xeon).", "phono3py and FourPhonon, phonon Boltzmann transport with three-phonon scattering and randomly sampled four-phonon processes, after a fit of force constants to given forces (4 atoms, 3,249 three-phonon q-points): 2.6 min on 16 vCPUs (Intel Xeon).", "Together these used 5.6 vCPU-hours."]}}